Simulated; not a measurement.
{"formula": "Rb2NiS2", "space_group": "Immm", "property": "electric field gradients and quadrupole couplings", "method": {"name": "r²SCAN+rVV10", "program": "our DFT code", "known_error": "In our tests on 74 crystals, 83 quadrupole couplings of various elements lay typically 10% from the measured ones, and within 25% four times in five, though small ones can be far off."}, "notes": ["The gradients are for atoms at rest. Vzz is the tensor's principal value of largest size. A coupling is the size of eQVzz/h, for the isotope's tabulated quadrupole moment Q (Stone, IAEA, INDC(NDS)-0833, 2021).", "The gradient at Ni is less sure than the known error says. In our repeats of gradients over 0.3 × 10²¹ V/m² that passed our other checks, our DFT code's and VASP's sizes differed by over a quarter at 17 of 48 sites of Ni and 12 of 44 of Ir, against 4% of all others."], "caution": "The crystal's structure or ground state is in some doubt; see the notes after the results.", "values": {"sites": {"Rb": {"Vzz_1e21_V_per_m2": 6.34, "asymmetry": 0.39, "Vzz_axis": "along a (towards a neighbouring Rb)", "isotope": "87Rb", "quadrupole_coupling_size_MHz": 20.5, "highest_NQR_line_MHz": 10.5}, "Ni": {"Vzz_1e21_V_per_m2": -13.3, "asymmetry": 0.01, "isotope": "61Ni", "quadrupole_coupling_size_MHz": 52.1, "highest_NQR_line_MHz": 26.0}, "S": {"Vzz_1e21_V_per_m2": -7.04, "asymmetry": 0.36, "isotope": "33S", "quadrupole_coupling_size_MHz": 11.8, "highest_NQR_line_MHz": 6.04}}}, "structure": {"cell": {"a": 3.436, "b": 7.238, "c": 9.772}, "sites": [["Rb", "4i", 0, 0, 0.3104], ["Ni", "2b", 0, 0.5, 0.5], ["S", "4g", 0, 0.1997, 0]], "relaxed_in": "r²SCAN+rVV10", "starting_structure": "a calculated one from the Alexandria database"}, "ground_state": {"method": "r²SCAN+rVV10", "program": "our DFT code", "energy_above_hull_meV_per_atom": 3, "magnetic_order": "none"}, "notes_on_the_results": {"notes": ["The remaining notes are on the crystal's structure and ground state.", "Learned potentials relaxed some other structures of this formula and put them higher, and DFT didn't calculate them, so one may still be lower.", "At its size, the gap in r²SCAN+rVV10 is typically 20 to 40% too narrow, by our tests, and can be under half the real one."]}, "run_times": {"this_property": ["Our DFT code, r²SCAN+rVV10 single point with electric field gradients (5 atoms, 324 k-points): 11 s on 4 vCPUs (Intel Xeon)."]}}